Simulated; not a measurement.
{"formula": "W2Se3S", "space_group": "P-6m2", "property": "refractive index and optical absorption", "method": {"name": "r²SCAN+rVV10 by independent particles, moved to HSE06's gap, without excitons, local fields, phonons or spin–orbit coupling", "program": "dft", "known_error": "In our tests on 54 crystals with direct gaps over 1.2 eV, it missed the refractive index measured below the gap by 3% on average, while Abbe numbers were about a quarter too high, and absorption near the edge was often only half the measured."}, "notes": ["Local fields would lower the index and the absorption most for light polarised perpendicular to its layers. In our tests on four layered semiconductors, that index less the one within the layers was 0.2 to 0.6 too high, so a large birefringence may be half the real one, and a small one many times too small or of the wrong sign. If p, d or f levels of W form a band edge, spin–orbit coupling mixes them, which can brighten a weak or forbidden transition, though not one that parity forbids, and can shrink the spread between polarisations."], "caution": "Some of these results are doubtful; see the notes after them.", "structure": {"cell": {"a": 3.265, "c": 25.983}, "sites": [["W", "1a", 0, 0, 0], ["W", "1b", 0, 0, 0.5], ["W", "2h", "1/3", "2/3", 0.2543], ["Se", "2g", 0, 0, 0.1897], ["Se", "2g", 0, 0, 0.3188], ["Se", "2h", "1/3", "2/3", 0.0646], ["S", "2h", "1/3", "2/3", 0.441]], "relaxed_in": "r²SCAN+rVV10", "starting_structure": "a calculated one from the Alexandria database"}, "values": {"refractive_index_at_long_wavelengths": 3.45, "electronic_permittivity": 11.9, "refractive_index_at_589_nm": 4.28, "refractive_index_at_589_nm_by_polarisation": {"across c": 4.72, "along c": 3.22}, "birefringence_at_long_wavelengths": 0.69, "birefringence_at_589_nm": 1.5, "abbe_number": null, "onset_of_direct_absorption_at_1_per_μm_eV": 1.86, "onset_above_band_gap_eV": 0.94, "onset_of_direct_absorption_at_10_per_μm_eV": 2.18, "direct_absorption_at_589_nm_per_μm": 6.8, "efficiency_of_an_ideal_solar_cell_0.5_μm_thick_by_direct_absorption_percent": 10.6}, "ground_state": {"method": "r²SCAN+rVV10", "program": "dft", "energy_above_hull_meV_per_atom": 10, "magnetic_order": "none"}, "notes_on_the_results": {"notes": ["Every transition is moved up by 0.26 eV, which makes the least direct gap 1.04 eV, as in HSE06. The band gap in HSE06 is 0.92 eV, and without phonons nothing is absorbed between the two.", "The transition across r²SCAN+rVV10's least direct gap, at K, is forbidden or nearly so: its Kane energy 2|p|²/m is under 0.01 eV. The first transition at that point whose mean Kane energy is 1 eV or more lies 0.83 eV higher.", "Direct absorption that is under 1 per μm, but can still matter in a thick piece, begins at the least direct gap of 1.04 eV.", "Some polarisation reaches 1 per μm at 1.85 eV, and at 2.59 eV all of them do, a spread of 0.74 eV. By axis, it is first reached at 1.85 eV across c and 2.59 eV along c.", "Up to 8 eV, the mean ε₂, smoothed, has peaks of 15 at 3.4 eV, 13 at 4.8 eV and 13 at 6.1 eV.", "Light of 589 nm lies above the direct gap, so the index there is the real part of a complex one, which we haven't tested and which can change fast with the wavelength. The mean index rises by 0.2901 from 656 to 486 nm, for an Abbe number of 11.3, which doesn't count, since the crystal absorbs at or near those wavelengths.", "Sunlight (AM1.5G) offers 52.0 mA/cm² above the band gap of 0.92 eV, of which a film 500 nm thick on a mirror, with no reflection at its front, absorbs 19.0 by direct transitions. With only the radiative loss of a perfect absorber with that gap, a film's efficiency would be 10.6%.", "Spin–orbit coupling, which is left out, narrows the least direct gap by 0.26 eV, and may move the onsets by as much. The absorption at 589 nm could then be much stronger.", "The onsets share the error of HSE06's gap. In our tests on 27 semiconductors to which it gave under 1 eV, HSE06 missed the measured gap by 0.2 eV on average.", "The remaining notes are on the crystal's structure and ground state.", "At its size, the gap in r²SCAN+rVV10 is typically 20 to 40% too narrow, by our tests, and can be under half the real one."]}, "run_times": {"this_property": ["HSE06 single point with band energies (12 atoms, 128 k-points, bands at 3 k-points): 62 s on 16 vCPUs (AMD EPYC).", "HSE06 single point (12 atoms, 128 k-points): 74 s on 16 vCPUs (AMD EPYC).", "r²SCAN+rVV10 single point with independent-particle optics, 2 runs (12 atoms, 242 k-points): 30 s (1 k-point for the optics, 38 empty bands) and 14 min (67 empty bands) on 4 vCPUs (AMD EPYC).", "Together these used 96 vCPU-minutes."]}}